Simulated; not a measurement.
{"formula": "C21H15FO2S", "space_group": "P2_1", "property": "effective masses", "method": {"name": "r²SCAN+rVV10 without spin–orbit coupling or phonons, as the bare bands' conductivity masses, averaged over each edge's carriers at 300 K", "program": "The DFT code and BoltzTraP2 26.3.1"}, "notes": ["A carrier's mass is the harmonic mean over directions.", "The distance to the next band is the least at one k-point, among the states within 0.1 eV of the edge.", "A density-of-states mass gives the effective density of states at 300 K, and can lie under the conductivity mass where a band isn't parabolic.", "Values are capped at 50 mₑ. A heavier mass is only rough, and the interpolation's noise can make it far too light.", "Coordinates of k are in the reciprocal axes of the conventional cell.", "The remaining notes are on the crystal's structure and ground state.", "In a crystal of molecules, the gap in r²SCAN+rVV10 was typically 35 to 45% narrower than by G₀W₀ in our tests."], "structure": {"cell": {"a": 9.954, "b": 6.865, "c": 11.902, "beta": 108.58}, "sites": [["C", "2a", -0.0115, 0.0091, 0.078], ["C", "2a", 0.009, 0.0234, 0.8789], ["C", "2a", 0.036, 0.8363, 0.6293], ["C", "2a", 0.0712, 0.5173, 0.0437], ["C", "2a", 0.0931, 0.528, 0.2377], ["C", "2a", 0.1354, 0.0063, 0.122], ["C", "2a", 0.1564, 0.0244, 0.9247], ["C", "2a", 0.225, 0.5237, 0.2237], ["C", "2a", 0.2207, 0.0134, 0.0473], ["C", "2a", 0.3269, 0.4876, 0.8018], ["C", "2a", 0.3673, 0.5176, 0.3066], ["C", "2a", 0.362, 0, 0.5351], ["C", "2a", 0.3766, 0.0073, 0.0979], ["C", "2a", 0.3801, 0.0733, 0.6473], ["C", "2a", 0.3933, 0.4182, 0.916], ["C", "2a", 0.3915, 0.4425, 0.4209], ["C", "2a", 0.4084, 0.5691, 0.7384], ["C", "2a", 0.4453, 0.0793, 0.2118], ["C", "2a", 0.4602, 0.9273, 0.0345], ["C", "2a", 0.4727, 0.9331, 0.4993], ["C", "2a", 0.4833, 0.5802, 0.2731], ["H", "2a", 0.0403, 0.2181, 0.3816], ["H", "2a", 0.0754, 0.5004, 0.8637], ["H", "2a", 0.0738, 0.8413, 0.553], ["H", "2a", 0.1231, 0.8209, 0.7119], ["H", "2a", 0.1854, 0.993, 0.2169], ["H", "2a", 0.22, 0.0382, 0.8664], ["H", "2a", 0.2135, 0.4716, 0.7607], ["H", "2a", 0.2893, 0.1254, 0.6702], ["H", "2a", 0.3042, 0.3868, 0.4471], ["H", "2a", 0.3314, 0.3541, 0.9665], ["H", "2a", 0.3582, 0.6235, 0.6492], ["H", "2a", 0.3836, 0.1446, 0.262], ["H", "2a", 0.4106, 0.8652, 0.9472], ["H", "2a", 0.4529, 0.8737, 0.4113], ["H", "2a", 0.4661, 0.6369, 0.1847], ["O", "2a", 0.0595, 0.2192, 0.656], ["O", "2a", 0.2128, 0.5179, 0.1058], ["S", "2a", 0.053, 0.5651, 0.3701], ["F", "2a", 0.2297, -0.0073, 0.4559]], "relaxed_in": "r²SCAN+rVV10", "starting_structure": "a measured one from the Crystallography Open Database"}, "values": {"electron_mass_mₑ": 10, "electron_masses_by_direction_mₑ": {"at 15° from the normal to the bc plane": 8.6, "along b": 8.7, "at 15° from c": 16}, "electron_density_of_states_mass_mₑ": 5.3, "effective_density_of_conduction_states_at_300_K_per_cm3": 3.1e+20, "conduction_bottom_at": "Γ", "distance_to_the_next_conduction_band_eV": 0.01, "hole_mass_mₑ": 4.1, "hole_masses_by_direction_mₑ": {"along [101]": 1.9, "along b": 5.3, "at 10° from [10−1]": "over 50"}, "hole_density_of_states_mass_mₑ": 4.4, "effective_density_of_valence_states_at_300_K_per_cm3": 2.3e+20, "valence_top_at": "zone-boundary point k = (0.5, 0, 0)", "distance_to_the_next_valence_band_eV": 0.07}, "ground_state": {"method": "r²SCAN+rVV10", "program": "dft", "energy_above_hull_meV_per_atom": 224, "magnetic_order": "none"}, "notes_on_the_results": {"notes": ["Holes, whose edge lies at the zone-boundary point k = (0.5, 0, 0): 1.85 mₑ along [101], 5.33 along b and 100 at 10° from [10−1], with a harmonic mean of 4.06. Their density-of-states mass, with all bands and valleys, is 4.41 mₑ. At the edge's own wavevector, the next band lies 0.20 eV lower. Among the states within 0.1 eV of the edge, that vertical distance falls to about 0.07 eV.", "The remaining notes are on the crystal's structure and ground state.", "Its volume ends 5% smaller than in the measured structure from which it began. The calculation leaves out thermal and zero-point expansion."], "on_the_method": {"known_error": "We have no test on crystals of molecules or on bands as narrow as its electrons' and holes', whose masses depend strongly on the functional, and whose real carriers often hop as small polarons."}}, "run_times": {"this_property": ["r²SCAN+rVV10 single point with band energies, 5 runs (80 atoms, 12 k-points): from 21 s (bands at 26 k-points) to 5.3 min (bands at 320 k-points) on 16 vCPUs (Intel Xeon), summing to 10 min.", "BoltzTraP2, band interpolation and Boltzmann transport (80 atoms, 7 bands, 185 irreducible k-points): 3 s on 4 vCPUs (AMD EPYC).", "Together these used 2.7 vCPU-hours."]}}